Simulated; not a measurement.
{"formula": "Sr3Th3PuN8", "space_group": "R-3m", "property": "band gap", "method": {"name": "HSE06, without phonons or spin–orbit coupling", "program": "dft", "known_error": "We have no test on such magnets, and in our tests on four magnetic dioxides of actinides HSE06 missed the measured gap by 0.3 eV on average."}, "notes": ["Whether the gap is direct is judged in the zone of the magnetic cell, which is twice as large as the crystal's primitive cell and folds its bands.", "Spin–orbit coupling, which is left out, splits a partly filled f shell, and may change this gap markedly.", "The remaining notes are on the crystal's structure and ground state.", "A partly filled 5f shell has several states in r²SCAN, and a calculation can end in one that is up to 0.1 eV per atom above the lowest, with another gap and another ranking of the magnetic orders.", "r²SCAN puts the filled 5f levels of plutonium too high and the empty ones too low, so the real gap may be much wider than r²SCAN's.", "r²SCAN can choose the wrong magnetic order, or give one to a crystal that really has none."], "caution": "The crystal's structure or ground state is in some doubt; see the notes after the results.", "values": {"band_gap_eV": 1.71, "gap_type": "indirect", "least_direct_gap_eV": 2.08, "band_gap_with_spin_orbit_eV": null}, "structure": {"cell": {"a": 7.303, "c": 18.101}, "sites": [["Sr", "9d", 0.5, 0, 0.5], ["Th", "9e", 0.5, 0, 0], ["Pu", "3a", 0, 0, 0], ["N", "6c", 0, 0, 0.2623], ["N", "18h", 0.1498, 0.8502, 0.0618]], "relaxed_in": "r²SCAN", "starting_structure": "a calculated one from the Alexandria database"}, "ground_state": {"method": "r²SCAN", "program": "dft", "energy_above_hull_meV_per_atom": 73, "band_gap_eV": 0.73, "band_gap_with_spin_orbit_eV": 0.64, "magnetic_order": "antiferromagnetic"}, "notes_on_the_results": {"notes": ["HSE06 with spin–orbit coupling isn't set up here for magnets. The change that the coupling makes in r²SCAN would leave a gap of 1.61 eV, but what it does to this partly filled shell there needn't hold in HSE06.", "The remaining notes are on the crystal's structure and ground state.", "The ground state's moments on plutonium are the spins alone, without the orbital moments that spin–orbit coupling brings. The real moments on plutonium, and their order, may be quite different, or they may vanish.", "In its magnetic order, a distortion strains the crystal by up to 0.6% and shifts atoms by up to 0.06 Å, which is averaged out in the structure that is given."]}, "run_times": {"this_property": ["HSE06 single point with band energies (30 atoms, 18 k-points, bands at 6 k-points, spin-polarised): 24 min on 16 vCPUs (Intel Xeon).", "PBEsol+U single point, 2 runs (30 atoms, 4 k-points, spin-polarised): 23 to 28 s each on 4 vCPUs (Intel Xeon).", "PBEsol+U search for the lowest filling of the orbitals (30 atoms, 4 k-points, spin-polarised, light settings): 5.1 min on 4 vCPUs (Intel Xeon).", "HSE06 single point (30 atoms, 18 k-points, spin-polarised): 15 min on 16 vCPUs (Intel Xeon).", "Together these used 11 vCPU-hours."]}}